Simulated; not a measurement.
{"material": "amorphous In₅₆Sn₂₄Zn₂₀ oxide", "nominal_atomic_percent": {"In": 22.22, "O": 60.32, "Sn": 9.52, "Zn": 7.94}, "how_its_cells_were_made": "The learned potential PET-MAD-S 1.6 cooled 6 melts of about 99 atoms (starting temperature 3500 to 3900 K) at 76 to 240 K/ps, with its pressure corrected to DFT's, to 45% of their starting temperature, and then to 300 K in a few ps. VASP, in r²SCAN+rVV10 without spin, then relaxed each glass's atoms and volume at 0 K. Springs kept the hot anions from pairing. So fast a quench leaves more disorder than a real glass has, and the composition may really crystallise or unmix.", "cells": 6, "density": {"method": "The volume that VASP's r²SCAN+rVV10 gave after the learned potential's quench.", "known_error": "It was 4% from the measured density (root mean square) in 45 oxide glasses and dense films.", "g_per_cm3": 6.65}, "thermal_conductivity": {"method": "Calculated by the harmonic theory of Allen and Feldman, in r²SCAN+rVV10 without spin, by our plane-wave PAW DFT code. That relaxed each cell's atoms again at its volume, to 0.003 eV/Å, and found its force constants by perturbation theory, at 500 eV and Γ. They were interpolated to 4×4×4 wavevectors, with the long-ranged forces of the Born charges. A mode's diffusivity sums its couplings to the others by the heat flux, and we gave that sum's delta function a Gaussian's standard deviation of 0.99 to 1 meV, which is four spacings of the lower half of the modes. The modes have Bose–Einstein statistics, and the structure is frozen at every temperature. Anharmonicity, the long free paths of sound waves, any electrons' heat and a film's interfaces are left out.", "known_error": "It usually reads low, and it failed its check on films. For about 55 bulk oxide glasses at room temperature, it gave a median 0.8 of the measured value, and 0.65 to 1.1 for eight in ten. About a quarter of those were measured as diffusivities, which we multiplied by our own heat capacities. For 19 oxide and nitride films the median was 0.8 too, but that range was 0.5 to 1.6, and it predicted the changes between one laboratory's films no better than assuming none. In–Zn and In–Ga–Zn oxides read 0.45 to 0.75, and no oxide of Hf or Zr could be checked. Other temperatures are nearly unchecked, and the cold values can be much lower still, as Si₃N₄'s was at 100 K.", "numerical_tests": "In tests on three to fourteen oxide cells each, other k-points, a higher cutoff or HSE06 moved the value at 300 K by under 2%. Twice the atoms moved Al₂O₃'s by 2%, and SiO₂'s by −1 ± 8%. VASP's force constants, with our own sum, agreed within 3% in two cells.", "cautions": ["Some of these results are doubtful; see the notes after them."], "at_300_k_w_per_m_k": 0.81, "its_standard_error_over_the_cells": 0.01, "by_cell_at_300_k_w_per_m_k": {"1": 0.85, "2": 0.805, "3": 0.765, "4": 0.792, "5": 0.827, "6": 0.821}, "thermal_diffusivity_at_300_k_mm2_per_s": 0.32, "by_temperature_w_per_m_k": {"100 K": 0.454, "150 K": 0.597, "200 K": 0.696, "250 K": 0.764, "300 K": 0.81, "400 K": 0.866, "500 K": 0.896, "600 K": 0.914}, "notes_on_the_results": {"cautions": ["In cell 5, the Bragg reflections are near or over our limit for a glass, so there may be some crystalline order."]}}, "minimum_thermal_conductivity": {"method": "Cahill and Pohl's formula, for comparison, with the speeds of sound from Voigt's averages of VASP's r²SCAN+rVV10 elastic constants. For those a learned potential proposed how the ions follow a strain.", "known_error": "For about 75 oxides and nitrides, the value at 300 K was a median 1.0 times the measured one, and 0.7 to 1.6 for eight in ten. Such cells' Young's moduli average about a fifth under the measured ones, so the speeds are probably a tenth low.", "longitudinal_and_transverse_speeds_km_per_s": [5.02, 2.56], "at_300_k_w_per_m_k": 0.92, "at_high_temperature_w_per_m_k": 1.0}, "thermodynamics": {"method": "Our harmonic sums over the same r²SCAN+rVV10 modes of our DFT code, at constant volume.", "known_error": "They weren't checked against measurements. They leave out anharmonicity, expansion, the glass transition and the configurational entropy.", "heat_capacity_j_per_g_k": {"100 K": 0.172, "150 K": 0.249, "200 K": 0.307, "250 K": 0.35, "300 K": 0.38, "400 K": 0.418, "500 K": 0.439, "600 K": 0.451}, "vibrational_entropy_at_300_k_j_per_k_and_mole_of_atoms": 21.9, "zero_point_energy_mev_per_atom": 61.8}, "vibrations": {"method": "Our sums over the same harmonic r²SCAN+rVV10 modes and Allen–Feldman diffusivities of our DFT code, with the cells pooled. A participation ratio is 1 where all atoms share a mode's energy equally.", "known_error": "They weren't checked against measurements. In four cells of various glasses, VASP's wavenumbers agreed within about 5 cm⁻¹ (root mean square). So small a cell describes the lowest band poorly, and overstates a localised mode's participation ratio.", "columns": ["per cent of the modes", "their mean diffusivity in mm²/s", "per cent of the conductivity at 300 K", "their mean participation ratio at Γ", "per cent of the infrared intensity at Γ, by the Born charges of every cell"], "by_wavenumber_per_cm": {"0 to 50": [1.8, 0.848, 6.0, 0.17, 0.2], "50 to 100": [9.5, 0.467, 17.4, 0.28, 1.4], "100 to 150": [12.3, 0.41, 19.4, 0.32, 2.2], "150 to 200": [9.9, 0.384, 14.2, 0.36, 4.7], "200 to 250": [9.1, 0.287, 9.4, 0.37, 5.8], "250 to 300": [7.2, 0.209, 5.2, 0.35, 8.9], "300 to 350": [6.3, 0.209, 4.3, 0.28, 11.0], "350 to 400": [6.2, 0.233, 4.4, 0.25, 14.4], "400 to 450": [6.7, 0.276, 5.2, 0.27, 16.1], "450 to 500": [6.5, 0.278, 4.7, 0.27, 11.6], "500 to 550": [6.7, 0.253, 4.0, 0.26, 9.2], "550 to 600": [5.7, 0.226, 2.8, 0.23, 5.9], "600 to 650": [5.4, 0.178, 1.9, 0.18, 4.0], "650 to 700": [4.1, 0.11, 0.8, 0.11, 2.8], "700 to 750": [2.4, 0.05, 0.2, 0.06, 1.7], "750 to 800": [0.3, 0.009, 0.0, 0.02, 0.2]}}, "dielectric_response": {"method": "Perturbation theory in r²SCAN+rVV10 by our DFT code, on a shifted 2×2×2 mesh, with the ions' part from the harmonic modes at Γ. One soft mode can dominate that part in a cell, so these are medians over every cell.", "known_error": "These weren't themselves checked against measurements. In 356 oxide cells both constants were a median 2% above those of a method in VASP, whose static constant erred by about 25% against measured oxides. That one was 1.6 to 1.8 times too high for five of nine films with much La or Zr, and only 0.4 to 0.6 of the four highest measured constants, those of Nb₂O₅, SrTa₂O₆, LaLuO₃ and a bismuth borate.", "electronic_dielectric_constant": 4.44, "static_dielectric_constant": 15.8, "mean_born_charges_e": {"In": 3.29, "O": -2.13, "Sn": 4.0, "Zn": 2.16}}, "notes_on_the_results": {"remarks": ["1 of the 6 melts showed Bragg peaks at first, and ended amorphous only when cooled again, faster."]}, "run_times": ["r²SCAN+rVV10 relaxation, perturbation theory with a field and Allen–Feldman sums in our DFT code, 6 runs (98 to 101 atoms): 538 to 944 s each on 16 vCPUs (AMD EPYC, Intel Xeon)."]}